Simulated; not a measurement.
{"formula": "CsCaTiBr6", "space_group": "C2", "property": "Bader charges", "method": {"name": "r²SCAN+U+rVV10 (U = 1.4 eV on Ti), with Bader's analysis of the density", "program": "our DFT code", "known_error": "In our tests on over 100 crystals, our DFT code's and VASP's mean charges of an element differed by 0.01 e in the median, and by about 0.3 e at most, in perchlorates, where our DFT code's match a calculation with all the electrons."}, "notes": ["A Bader charge is not an oxidation state: in a salt it's usually smaller, and in an alloy it also counts how the atoms share the space.", "Our own script averages the atoms' charges, and gives any maximum of the density on a bond between two like atoms of a non-metal or metalloid to those atoms.", "The remaining notes are on the crystal's structure and ground state.", "The crystal's structure is within 0.1 Å of space group P312.", "In our tests on five chlorides and bromides, the gap in r²SCAN with a U was up to 1.5 eV too narrow.", "r²SCAN+U+rVV10 can choose the wrong magnetic order, or give one to a crystal that really has none.", "A U can give moments to a compound with one d electron that really has none, as it does the metal SrVO₃, and VO₂, whose ions really pair.", "With a U, an order of the d orbitals can distort a crystal far more than it really does."], "caution": "The crystal's structure or ground state is in some doubt; see the notes after the results.", "values": {"mean_charges_e": {"Cs": 0.88, "Ca": 1.56, "Ti": 1.83, "Br": -0.71}, "mean_basin_volumes_Å3": {"Cs": 39.5, "Ca": 13.6, "Ti": 10.4, "Br": 40.6}}, "structure": {"cell": {"a": 7.116, "b": 12.206, "c": 7.987, "beta": 90.39}, "sites": [["Cs", "2a", 0, 0, 0], ["Ca", "2b", 0, 0.6682, 0.5], ["Ti", "2b", 0, 0.3324, 0.5], ["Br", "4c", 0.1369, 0.4863, 0.6924], ["Br", "4c", 0.1623, 0.1903, 0.6933], ["Br", "4c", 0.2033, 0.8263, 0.6932]], "relaxed_in": "r²SCAN+U+rVV10 (U = 1.4 eV on Ti)", "starting_structure": "a calculated one from the Alexandria database"}, "ground_state": {"method": "r²SCAN+U+rVV10", "program": "our DFT code", "energy_above_hull_meV_per_atom": 55, "magnetic_order": "ferromagnetic", "kind_of_order_is_decided_in_this_method": false}, "notes_on_the_results": {"notes": ["The basins leave out 11% of the cell, where the density is under 0.001 electrons per bohr³.", "The remaining notes are on the crystal's structure and ground state.", "The crystal's relaxation began in space group P312 with 9 atoms in the primitive cell, and didn't keep that symmetry.", "The magnetic order is undecided, since the lowest states are too close to rank with confidence. The spins lie 7.1 Å or more apart and hardly couple, so they would be paramagnetic at all but the lowest temperatures."]}, "run_times": {"this_property": ["Our DFT code, r²SCAN+U+rVV10 single point with Bader charges (9 atoms, 108 k-points, spin-polarised): 41 s on 16 vCPUs (Intel Xeon)."]}}